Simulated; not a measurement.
{"formula": "LiAcNpO5", "space_group": "C2/c", "property": "magnetic ground state among collinear orders", "method": {"name": "r²SCAN", "program": "dft", "known_error": "On compounds of Ce, Yb and the actinides in our tests, it told rightly whether a magnet has a net moment or is an antiferromagnet in 29 of 41, and gave moments to 30 of 43 that have no magnetic order."}, "notes": ["The moments are spins alone, and a site's is that within a sphere whose radius is about 0.4 of its atom's shortest bond.", "A label such as O2 counts that element's sites, in the structure's order.", "The values with spin–orbit coupling rest on a further run, with no atom moved and the spins started along c. All the others leave it out. A small change in an actinide's spin doesn't show that the coupling matters little.", "A partly filled 5f shell has several states in r²SCAN, and a calculation can end in one that is up to 0.1 eV per atom above the lowest, with another gap and another ranking of the magnetic orders.", "The moments on neptunium are the spins alone, without the orbital moment, which opposes the spin and is usually as large or larger. The real moments on neptunium, and their order, may be quite different, or they may vanish.", "r²SCAN puts the filled 5f levels of neptunium too high and the empty ones too low, so the real gap may be much wider than r²SCAN's, as it was by 1.5 to 2 eV in our tests of three dioxides.", "With spin–orbit coupling a gap in r²SCAN is usually too narrow, so it needn't be nearer the real one than the gap without."], "caution": "Some of these results are doubtful; see the notes after them.", "values": {"magnetic_order": "antiferromagnetic", "kind_of_order_is_decided_in_this_method": true, "net_moment_μB_per_formula_unit": 0.0, "site_moments_μB": {"Np": [0.98, -0.98], "O2": [0.04, -0.04], "O3": [0.05, -0.05]}, "with_spin_orbit": {"sizes_of_spin_moments_μB": {"Np": 0.9}}, "without_it_on_the_same_k_points": {"sizes_of_spin_moments_μB": {"Np": 0.98}}, "list_of_orders": [{"order": "spins opposed in all of the Np–Np pairs at 3.92 Å and all at 5.93 Å", "energy_meV_per_magnetic_atom": -1.4}, {"order": "the ground state's order (spins opposed in all of the Np–Np pairs at 3.92 Å and none at 5.93 Å)", "energy_meV_per_magnetic_atom": -1.3}, {"order": "spins opposed in all of the Np–Np pairs at 3.92 Å and half at 5.93 Å", "energy_meV_per_magnetic_atom": -1.2}, {"order": "spins opposed in half of the Np–Np pairs at 3.92 Å and all at 5.93 Å", "energy_meV_per_magnetic_atom": -0.6}, {"order": "parallel spins", "energy_meV_per_magnetic_atom": 0}]}, "structure": {"cell": {"a": 6.866, "b": 9.67, "c": 7.848, "beta": 111.66}, "sites": [["Li", "4e", 0, 0.3123, 0.25], ["Ac", "4e", 0, 0.6638, 0.25], ["Np", "4a", 0, 0, 0], ["O", "4e", 0, 0.9182, 0.25], ["O", "8f", 0.0999, 0.1952, 0.0939], ["O", "8f", 0.196, 0.4512, 0.4221]], "relaxed_in": "r²SCAN", "starting_structure": "a calculated one from the Alexandria database"}, "ground_state": {"method": "r²SCAN", "program": "dft", "energy_above_hull_meV_per_atom": 0}, "notes_on_the_results": {"notes": ["By their coarse meshes of k-points, the list's energies can be several meV off.", "Spins are opposed in all of the Np–Np pairs at 3.92 Å. The spins form alternating (001) layers, 3.6 Å apart.", "This is the lowest state found from nine collinear starts. The list's distances and energies, per Np, are from rougher runs with fewer k-points, on the structure relaxed from parallel spins. With the full k-points, and relaxed only where that promised a gain, this state lies 1.3 meV per Np below parallel spins. Relaxing this order promised next to no gain, so its structure is the one to which the parallel start relaxed. The order that is lowest in the list has no final run to set against this one, so the pattern of the opposed spins is in doubt. The list leaves out further states, from −0.6 up."]}}